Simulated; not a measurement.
{"formula": "Ba2ZnBi2", "space_group": "Ibam", "property": "point defect", "of": {"defect": "Al on Zn's site"}, "method": {"name": "r²SCAN+rVV10 supercell at one k-point, searched from several starting structures in PBEsol, corrected for its size, and set against HSE06's band edges", "program": "VASP 6.6.1, with our DFT code for the band edges and the permittivity, and pydefect 0.10.1 for the correction"}, "notes": ["Charges from +1 to −1 were calculated, in a supercell of 50 atoms whose images lie 13.4 Å apart. There, at one mean-value k-point, away from Γ, VASP relaxed eight defect structures with PBEsol, and then, with r²SCAN+rVV10, the best at each charge that the defect held. A relaxation stops, often at its first step in the second functional, once it is predicted to gain under 4 meV more in the first or 8 meV in the second, and that gain is counted. One that runs out of steps may have up to 50 meV left. The size correction (after Kumagai and Oba) uses a static permittivity of 17 to 26 by axis.", "Only the nearest neighbours are listed, so longer bonds may be left out.", "The remaining notes are on the crystal's structure and ground state.", "Without spin–orbit coupling, the gap in r²SCAN+rVV10 of a compound of Pb, Bi or Po can be far wider than the real one, as it is in PbTe and Bi₂Te₃.", "With spin–orbit coupling a gap in r²SCAN+rVV10 is usually too narrow, so it needn't be nearer the real one than the gap without."], "caution": "Some of these results are doubtful; see the notes after them.", "structure": {"cell": {"a": 7.299, "b": 14.372, "c": 7.096}, "sites": [["Ba", "8j", 0.207, 0.3647, 0], ["Zn", "4a", 0, 0, 0.25], ["Bi", "8j", 0.2088, 0.1129, 0]], "relaxed_in": "r²SCAN+rVV10", "starting_structure": "a measured one from the Crystallography Open Database"}, "values": {"host_band_gap_eV": 0.55, "stable_charges": [1, 0], "transition_levels": [{"charges": "+1/0", "above_valence_band_eV": 0.53, "below_conduction_band_eV": 0.02, "kind": "shallow donor"}], "formation_energy_with_fermi_level_at_valence_band_top_eV": {"+1": 0.01, "0": 0.54}, "formation_energy_with_fermi_level_in_mid_gap_eV": 0.28, "growth_for_these_energies": {"favours_the_defect": "most", "chemical_potentials_from_elements_at_0_K_eV": {"Al": 0.0, "Zn": -0.1}, "in_equilibrium_with": ["elemental Al", "solid Ba₃AlBi₃ (structure by analogy)"]}}, "ground_state": {"method": "r²SCAN+rVV10", "program": "our DFT code", "energy_above_hull_meV_per_atom": 0, "magnetic_order": "none"}, "notes_on_the_results": {"notes": ["Aligned by the mean electrostatic potential, HSE06's valence-band top lies 0.12 eV below r²SCAN+rVV10's, and its conduction-band bottom 0.16 eV above r²SCAN+rVV10's, whose gap is 0.27 eV with the supercell's settings. Spin–orbit coupling is left out, and may narrow that gap by up to about 1 eV. Unless it is said below, a deep level stays put while those edges move, so its depth changes by that edge's shift.", "The level (+1/0) is shallow: no deeper state of its electron was found by a search that began in PBEsol, and a hydrogen-like model with a calculated band mass of 0.61 free-electron masses binds it by roughly 0.02 eV.", "At a charge of +1, it has 4 Bi at 2.82 Å and 4 Ba at 3.51 Å, where Zn had 4 Bi at 2.85 Å and 4 Ba at 3.39 Å.", "With the Fermi level at the valence-band top, the formation energy is 1.61 eV at a charge of −1. By these runs that charge is never stable, and in a larger cell the defect may not keep it.", "The remaining notes are on the crystal's structure and ground state.", "Spin–orbit coupling takes the ground state's density of states at the Fermi level from 0.00 to 0.07 per eV per atom."], "on_the_method": {"known_error": "Twenty donors' levels were 0.15 eV from measured ones on average, but the seven deeper than 0.1 eV were 0.4 off and the worst 1.4; formation energies were 0.5 eV off for Schottky and Frenkel pairs, nearly all in halides, and a like calculation of neutral oxygen vacancies was 0.8 eV off."}}, "run_times": {"this_property": ["Our DFT code, r²SCAN single point, 2 runs (10 atoms): 9 s (32 k-points) and 12 s (120 k-points) on 4 vCPUs (AMD EPYC).", "Our DFT code, r²SCAN single point with band energies (10 atoms, 72 k-points, bands at 80 k-points): 10 s on 16 vCPUs (AMD EPYC).", "Our DFT code, r²SCAN single point with band energies (10 atoms, 72 k-points, bands at 22 k-points): 17 s on 4 vCPUs (AMD EPYC).", "Our DFT code, HSE06 single point with band energies (10 atoms, 48 k-points, bands at 2 k-points): 96 s on 16 vCPUs (Intel Xeon).", "Our DFT code, r²SCAN single point with band energies (10 atoms, 48 k-points, bands at 4 k-points): 13 s on 4 vCPUs (Intel Xeon Platinum 8488C).", "Our DFT code, r²SCAN DFPT Γ-point phonons, permittivity and Born charges with their ground state (10 atoms, 120 k-points, 7×7×7 k-mesh for the density and further k-points of its own for the field's response): 11 s on one H100 GPU.", "pydefect, finite-size charge corrections, 8 runs: 2 to 4 s each on 4 vCPUs (Intel Xeon), summing to 20 s.", "Its runs, timed or not, include those on the perfect crystal, and any on an element, but not those behind its hull of competing phases."]}}